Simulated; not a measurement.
{"series": "XPS shifts: perfect cells of amorphous InGaZnO₄ of low density (5.53 g/cm³)", "what_changes": "the cell, or the atom", "about": "These values are gathered from the members' own records, and the series may have further members that aren't given here. A pair of members is compared in the methods that have both. The methods disagree on it if two put it in opposite orders, each by more than any stated margin, and it's otherwise too close to tell if one is within that margin. Signs are counted likewise. A percentage is null where the mean size is within the margin. Agreement between methods doesn't show that they're right.", "quantities": [{"quantity": "the binding energy of O 1s less In 3d's, less the same in crystalline In₂O₃, in eV", "methods_and_checks": ["Plane-wave PAW DFT in VASP 6.6.1, with the potentials In_d, Ga_d_GW, Zn, O and H, at 450 eV, in a periodic amorphous cell of about 72 metal atoms, made self-consistent at the one k-point (¼, ¼, ¼). Each run begins with a rough one in PBEsol, which in a charged cell gives a BRMIX warning, as it starts from neutral atoms. Every run is a single point at a structure that r²SCAN relaxed in our DFT code, in a cell that a learned potential had quenched. r²SCAN and LAK are meta-GGAs, and HSE06 is a screened hybrid. A shift is a core electron's binding energy, as XPS sees it, less its element's mean in the perfect cell. An initial-state shift has no hole, and is that of the depth of r²SCAN's 1s level, for the metals too. A shift with the hole comes from the cost in total energy of taking an electron from one atom's O 1s, In 3d, Ga 2p or Zn 2p shell and out of the cell, while the valence electrons relax, without spin, and the atoms and the other core electrons are held. That cost less the 1s level's depth is set against its mean over eight O, or two atoms of that metal, drawn at random from the perfect cell, and the difference is added to the initial-state shift. So a cell's drawn atoms of one element have the same mean shift in every method, and the methods' agreement on the metals is partly by construction. The crystals were relaxed in r²SCAN in VASP, and then run likewise. In, Ga and Zn count as bonded to O within 2.65, 2.35 and 2.5 Å, and to H within 2.45, 2.2 and 2.25, and H to O within 1.3. An initial-state shift can have the wrong sign beside a defect: in our first 450 or so defects, r²SCAN's hole added 0.4 to 1.0 eV at a hydroxyl, and took 0.3 to 1.0 eV from a metal with trapped electrons, 0.2 ± 0.1 from a hydride's metal and 0.1 ± 0.2 from an O beside a vacancy. Beside a charged defect that was alone, with no free carriers, the shifts would be roughly 0.2 eV higher for each positive charge and lower for each negative one, which can be 100% of them, and that isn't added. The few drawn atoms leave the zero of the shifts with a hole unsure by about 0.04 eV, or 8% of a shift of 0.5 eV. In five defects' cells, a cutoff of 600 eV or four k-points moved r²SCAN's shifts by at most 0.01 eV, or 2% of their mean size. Between gases, such shifts were within about 5% of those of PySCF with all electrons, though each metal had only two or three gases. No larger cell was tried, and no second code has repeated a film. Against hydroxyls' measured O 1s shifts in eight crystalline hydroxides and oxyhydroxides, r²SCAN's were 14% (0.16 eV) off on average, mostly too small, which passes our bar of 25%. LAK's and HSE06's were 12% off. In amorphous InGaZnO₄, ZnGa₂O₄ and ZnAl₂O₄, seven separations of O 1s from a metal's line, less the same in that metal's own oxide, were 92% (0.23 eV) off in r²SCAN, which misses that bar, though the sources themselves scatter by 0.1 to 0.3 eV. The shifts of metal–metal bonds in GaSe and InSe had the right sign and were 33% too small, but are too few for a test. No shift at a vacancy or a hydride was checked."], "members": [{"member": "cell 1", "r²SCAN": 0.02, "LAK": 0.02, "HSE06": -0.03}, {"member": "cell 2", "r²SCAN": 0.26, "LAK": 0.25, "HSE06": 0.23}, {"member": "cell 3", "r²SCAN": 0.2, "LAK": 0.19, "HSE06": 0.17}, {"member": "cell 4", "r²SCAN": 0.22, "LAK": 0.22, "HSE06": 0.21}, {"member": "cell 5", "r²SCAN": 0.26, "LAK": 0.29, "HSE06": 0.23}, {"member": "cell 6", "r²SCAN": 0.25, "LAK": 0.25, "HSE06": 0.2}, {"member": "cell 7", "r²SCAN": 0.04, "LAK": 0.03, "HSE06": 0.0}, {"member": "cell 8", "r²SCAN": 0.22, "LAK": 0.23, "HSE06": 0.19}], "agreement": {"margin": 0.05, "all methods": {"on_each_member's_sign": {"agree": 6, "disagree": 0, "too_close_to_tell": 2}, "on_each_pair's_order": {"agree": 14, "disagree": 0, "too_close_to_tell": 14}}, "LAK against r²SCAN": {"on_each_member's_sign": {"agree": 6, "disagree": 0, "too_close_to_tell": 2}, "on_each_pair's_order": {"agree": 14, "disagree": 0, "too_close_to_tell": 14}, "mean_difference": 0.00125, "mean_absolute_difference_as_percent_of_the_mean_size": 4.8, "mean_absolute_difference_in_changes_between_members_as_percent_of_their_mean_size": 14.0}, "HSE06 against r²SCAN": {"on_each_member's_sign": {"agree": 6, "disagree": 0, "too_close_to_tell": 2}, "on_each_pair's_order": {"agree": 14, "disagree": 0, "too_close_to_tell": 14}, "mean_difference": -0.0338, "mean_absolute_difference_as_percent_of_the_mean_size": 18.4, "mean_absolute_difference_in_changes_between_members_as_percent_of_their_mean_size": 14.0}}}, {"quantity": "the binding energy of O 1s less Ga 2p's, less the same in crystalline β-Ga₂O₃, in eV", "methods_and_checks": ["Plane-wave PAW DFT in VASP 6.6.1, with the potentials In_d, Ga_d_GW, Zn, O and H, at 450 eV, in a periodic amorphous cell of about 72 metal atoms, made self-consistent at the one k-point (¼, ¼, ¼). Each run begins with a rough one in PBEsol, which in a charged cell gives a BRMIX warning, as it starts from neutral atoms. Every run is a single point at a structure that r²SCAN relaxed in our DFT code, in a cell that a learned potential had quenched. r²SCAN and LAK are meta-GGAs, and HSE06 is a screened hybrid. A shift is a core electron's binding energy, as XPS sees it, less its element's mean in the perfect cell. An initial-state shift has no hole, and is that of the depth of r²SCAN's 1s level, for the metals too. A shift with the hole comes from the cost in total energy of taking an electron from one atom's O 1s, In 3d, Ga 2p or Zn 2p shell and out of the cell, while the valence electrons relax, without spin, and the atoms and the other core electrons are held. That cost less the 1s level's depth is set against its mean over eight O, or two atoms of that metal, drawn at random from the perfect cell, and the difference is added to the initial-state shift. So a cell's drawn atoms of one element have the same mean shift in every method, and the methods' agreement on the metals is partly by construction. The crystals were relaxed in r²SCAN in VASP, and then run likewise. In, Ga and Zn count as bonded to O within 2.65, 2.35 and 2.5 Å, and to H within 2.45, 2.2 and 2.25, and H to O within 1.3. An initial-state shift can have the wrong sign beside a defect: in our first 450 or so defects, r²SCAN's hole added 0.4 to 1.0 eV at a hydroxyl, and took 0.3 to 1.0 eV from a metal with trapped electrons, 0.2 ± 0.1 from a hydride's metal and 0.1 ± 0.2 from an O beside a vacancy. Beside a charged defect that was alone, with no free carriers, the shifts would be roughly 0.2 eV higher for each positive charge and lower for each negative one, which can be 100% of them, and that isn't added. The few drawn atoms leave the zero of the shifts with a hole unsure by about 0.04 eV, or 8% of a shift of 0.5 eV. In five defects' cells, a cutoff of 600 eV or four k-points moved r²SCAN's shifts by at most 0.01 eV, or 2% of their mean size. Between gases, such shifts were within about 5% of those of PySCF with all electrons, though each metal had only two or three gases. No larger cell was tried, and no second code has repeated a film. Against hydroxyls' measured O 1s shifts in eight crystalline hydroxides and oxyhydroxides, r²SCAN's were 14% (0.16 eV) off on average, mostly too small, which passes our bar of 25%. LAK's and HSE06's were 12% off. In amorphous InGaZnO₄, ZnGa₂O₄ and ZnAl₂O₄, seven separations of O 1s from a metal's line, less the same in that metal's own oxide, were 92% (0.23 eV) off in r²SCAN, which misses that bar, though the sources themselves scatter by 0.1 to 0.3 eV. The shifts of metal–metal bonds in GaSe and InSe had the right sign and were 33% too small, but are too few for a test. No shift at a vacancy or a hydride was checked."], "members": [{"member": "cell 1", "r²SCAN": -0.39, "LAK": -0.34, "HSE06": -0.38}, {"member": "cell 2", "r²SCAN": -0.2, "LAK": -0.19, "HSE06": -0.21}, {"member": "cell 3", "r²SCAN": -0.21, "LAK": -0.19, "HSE06": -0.19}, {"member": "cell 4", "r²SCAN": -0.29, "LAK": -0.27, "HSE06": -0.28}, {"member": "cell 5", "r²SCAN": -0.21, "LAK": -0.18, "HSE06": -0.23}, {"member": "cell 6", "r²SCAN": -0.17, "LAK": -0.14, "HSE06": -0.2}, {"member": "cell 7", "r²SCAN": -0.34, "LAK": -0.31, "HSE06": -0.32}, {"member": "cell 8", "r²SCAN": -0.32, "LAK": -0.28, "HSE06": -0.35}], "agreement": {"margin": 0.05, "all methods": {"on_each_member's_sign": {"agree": 8, "disagree": 0}, "on_each_pair's_order": {"agree": 16, "disagree": 0, "too_close_to_tell": 12}}, "LAK against r²SCAN": {"on_each_member's_sign": {"agree": 8, "disagree": 0}, "on_each_pair's_order": {"agree": 18, "disagree": 0, "too_close_to_tell": 10}, "mean_difference": 0.0287, "mean_absolute_difference_as_percent_of_the_mean_size": 10.8, "mean_absolute_difference_in_changes_between_members_as_percent_of_their_mean_size": 15.5}, "HSE06 against r²SCAN": {"on_each_member's_sign": {"agree": 8, "disagree": 0}, "on_each_pair's_order": {"agree": 16, "disagree": 0, "too_close_to_tell": 12}, "mean_difference": -0.00375, "mean_absolute_difference_as_percent_of_the_mean_size": 7.0, "mean_absolute_difference_in_changes_between_members_as_percent_of_their_mean_size": 26.8}}}, {"quantity": "the binding energy of O 1s less Zn 2p's, less the same in crystalline ZnO, in eV", "methods_and_checks": ["Plane-wave PAW DFT in VASP 6.6.1, with the potentials In_d, Ga_d_GW, Zn, O and H, at 450 eV, in a periodic amorphous cell of about 72 metal atoms, made self-consistent at the one k-point (¼, ¼, ¼). Each run begins with a rough one in PBEsol, which in a charged cell gives a BRMIX warning, as it starts from neutral atoms. Every run is a single point at a structure that r²SCAN relaxed in our DFT code, in a cell that a learned potential had quenched. r²SCAN and LAK are meta-GGAs, and HSE06 is a screened hybrid. A shift is a core electron's binding energy, as XPS sees it, less its element's mean in the perfect cell. An initial-state shift has no hole, and is that of the depth of r²SCAN's 1s level, for the metals too. A shift with the hole comes from the cost in total energy of taking an electron from one atom's O 1s, In 3d, Ga 2p or Zn 2p shell and out of the cell, while the valence electrons relax, without spin, and the atoms and the other core electrons are held. That cost less the 1s level's depth is set against its mean over eight O, or two atoms of that metal, drawn at random from the perfect cell, and the difference is added to the initial-state shift. So a cell's drawn atoms of one element have the same mean shift in every method, and the methods' agreement on the metals is partly by construction. The crystals were relaxed in r²SCAN in VASP, and then run likewise. In, Ga and Zn count as bonded to O within 2.65, 2.35 and 2.5 Å, and to H within 2.45, 2.2 and 2.25, and H to O within 1.3. An initial-state shift can have the wrong sign beside a defect: in our first 450 or so defects, r²SCAN's hole added 0.4 to 1.0 eV at a hydroxyl, and took 0.3 to 1.0 eV from a metal with trapped electrons, 0.2 ± 0.1 from a hydride's metal and 0.1 ± 0.2 from an O beside a vacancy. Beside a charged defect that was alone, with no free carriers, the shifts would be roughly 0.2 eV higher for each positive charge and lower for each negative one, which can be 100% of them, and that isn't added. The few drawn atoms leave the zero of the shifts with a hole unsure by about 0.04 eV, or 8% of a shift of 0.5 eV. In five defects' cells, a cutoff of 600 eV or four k-points moved r²SCAN's shifts by at most 0.01 eV, or 2% of their mean size. Between gases, such shifts were within about 5% of those of PySCF with all electrons, though each metal had only two or three gases. No larger cell was tried, and no second code has repeated a film. Against hydroxyls' measured O 1s shifts in eight crystalline hydroxides and oxyhydroxides, r²SCAN's were 14% (0.16 eV) off on average, mostly too small, which passes our bar of 25%. LAK's and HSE06's were 12% off. In amorphous InGaZnO₄, ZnGa₂O₄ and ZnAl₂O₄, seven separations of O 1s from a metal's line, less the same in that metal's own oxide, were 92% (0.23 eV) off in r²SCAN, which misses that bar, though the sources themselves scatter by 0.1 to 0.3 eV. The shifts of metal–metal bonds in GaSe and InSe had the right sign and were 33% too small, but are too few for a test. No shift at a vacancy or a hydride was checked."], "members": [{"member": "cell 1", "r²SCAN": -0.45, "LAK": -0.43, "HSE06": -0.4}, {"member": "cell 2", "r²SCAN": -0.32, "LAK": -0.3, "HSE06": -0.29}, {"member": "cell 3", "r²SCAN": -0.38, "LAK": -0.36, "HSE06": -0.34}, {"member": "cell 4", "r²SCAN": -0.35, "LAK": -0.32, "HSE06": -0.32}, {"member": "cell 5", "r²SCAN": -0.26, "LAK": -0.24, "HSE06": -0.22}, {"member": "cell 6", "r²SCAN": -0.12, "LAK": -0.09, "HSE06": -0.1}, {"member": "cell 7", "r²SCAN": -0.38, "LAK": -0.35, "HSE06": -0.36}, {"member": "cell 8", "r²SCAN": -0.2, "LAK": -0.15, "HSE06": -0.13}], "agreement": {"margin": 0.05, "all methods": {"on_each_member's_sign": {"agree": 8, "disagree": 0}, "on_each_pair's_order": {"agree": 20, "disagree": 0, "too_close_to_tell": 8}}, "LAK against r²SCAN": {"on_each_member's_sign": {"agree": 8, "disagree": 0}, "on_each_pair's_order": {"agree": 23, "disagree": 0, "too_close_to_tell": 5}, "mean_difference": 0.0275, "mean_absolute_difference_as_percent_of_the_mean_size": 8.9, "mean_absolute_difference_in_changes_between_members_as_percent_of_their_mean_size": 8.3}, "HSE06 against r²SCAN": {"on_each_member's_sign": {"agree": 8, "disagree": 0}, "on_each_pair's_order": {"agree": 21, "disagree": 0, "too_close_to_tell": 7}, "mean_difference": 0.0375, "mean_absolute_difference_as_percent_of_the_mean_size": 12.2, "mean_absolute_difference_in_changes_between_members_as_percent_of_their_mean_size": 15.0}}}, {"quantity": "the Ga 2p shift of an atom drawn at random, with the hole, in eV", "methods_and_checks": ["Plane-wave PAW DFT in VASP 6.6.1, with the potentials In_d, Ga_d_GW, Zn, O and H, at 450 eV, in a periodic amorphous cell of about 72 metal atoms, made self-consistent at the one k-point (¼, ¼, ¼). Each run begins with a rough one in PBEsol, which in a charged cell gives a BRMIX warning, as it starts from neutral atoms. Every run is a single point at a structure that r²SCAN relaxed in our DFT code, in a cell that a learned potential had quenched. r²SCAN and LAK are meta-GGAs, and HSE06 is a screened hybrid. A shift is a core electron's binding energy, as XPS sees it, less its element's mean in the perfect cell. An initial-state shift has no hole, and is that of the depth of r²SCAN's 1s level, for the metals too. A shift with the hole comes from the cost in total energy of taking an electron from one atom's O 1s, In 3d, Ga 2p or Zn 2p shell and out of the cell, while the valence electrons relax, without spin, and the atoms and the other core electrons are held. That cost less the 1s level's depth is set against its mean over eight O, or two atoms of that metal, drawn at random from the perfect cell, and the difference is added to the initial-state shift. So a cell's drawn atoms of one element have the same mean shift in every method, and the methods' agreement on the metals is partly by construction. The crystals were relaxed in r²SCAN in VASP, and then run likewise. In, Ga and Zn count as bonded to O within 2.65, 2.35 and 2.5 Å, and to H within 2.45, 2.2 and 2.25, and H to O within 1.3. An initial-state shift can have the wrong sign beside a defect: in our first 450 or so defects, r²SCAN's hole added 0.4 to 1.0 eV at a hydroxyl, and took 0.3 to 1.0 eV from a metal with trapped electrons, 0.2 ± 0.1 from a hydride's metal and 0.1 ± 0.2 from an O beside a vacancy. Beside a charged defect that was alone, with no free carriers, the shifts would be roughly 0.2 eV higher for each positive charge and lower for each negative one, which can be 100% of them, and that isn't added. The few drawn atoms leave the zero of the shifts with a hole unsure by about 0.04 eV, or 8% of a shift of 0.5 eV. In five defects' cells, a cutoff of 600 eV or four k-points moved r²SCAN's shifts by at most 0.01 eV, or 2% of their mean size. Between gases, such shifts were within about 5% of those of PySCF with all electrons, though each metal had only two or three gases. No larger cell was tried, and no second code has repeated a film. Against hydroxyls' measured O 1s shifts in eight crystalline hydroxides and oxyhydroxides, r²SCAN's were 14% (0.16 eV) off on average, mostly too small, which passes our bar of 25%. LAK's and HSE06's were 12% off. In amorphous InGaZnO₄, ZnGa₂O₄ and ZnAl₂O₄, seven separations of O 1s from a metal's line, less the same in that metal's own oxide, were 92% (0.23 eV) off in r²SCAN, which misses that bar, though the sources themselves scatter by 0.1 to 0.3 eV. The shifts of metal–metal bonds in GaSe and InSe had the right sign and were 33% too small, but are too few for a test. No shift at a vacancy or a hydride was checked."], "members": [{"member": "cell 1, Ga 24 (4 O)", "r²SCAN": 0.0, "LAK": 0.0, "HSE06": 0.02}, {"member": "cell 1, Ga 37 (4 O)", "r²SCAN": -0.7, "LAK": -0.71, "HSE06": -0.73}, {"member": "cell 2, Ga 26 (4 O)", "r²SCAN": 0.03, "LAK": 0.02, "HSE06": 0.02}, {"member": "cell 2, Ga 38 (5 O)", "r²SCAN": 0.04, "LAK": 0.06, "HSE06": 0.06}, {"member": "cell 3, Ga 24 (5 O)", "r²SCAN": 0.14, "LAK": 0.18, "HSE06": 0.14}, {"member": "cell 3, Ga 41 (4 O)", "r²SCAN": -0.29, "LAK": -0.34, "HSE06": -0.29}, {"member": "cell 4, Ga 38 (4 O)", "r²SCAN": 0.21, "LAK": 0.24, "HSE06": 0.23}, {"member": "cell 4, Ga 42 (4 O)", "r²SCAN": -0.33, "LAK": -0.36, "HSE06": -0.35}, {"member": "cell 5, Ga 41 (4 O)", "r²SCAN": 0.5, "LAK": 0.52, "HSE06": 0.5}, {"member": "cell 5, Ga 42 (4 O)", "r²SCAN": -0.16, "LAK": -0.18, "HSE06": -0.17}, {"member": "cell 6, Ga 29 (4 O)", "r²SCAN": 0.21, "LAK": 0.21, "HSE06": 0.21}, {"member": "cell 6, Ga 37 (4 O)", "r²SCAN": 0.27, "LAK": 0.27, "HSE06": 0.27}, {"member": "cell 7, Ga 42 (4 O)", "r²SCAN": -0.18, "LAK": -0.21, "HSE06": -0.18}, {"member": "cell 7, Ga 46 (5 O)", "r²SCAN": -0.13, "LAK": -0.11, "HSE06": -0.14}, {"member": "cell 8, Ga 35 (4 O)", "r²SCAN": 0.29, "LAK": 0.3, "HSE06": 0.29}, {"member": "cell 8, Ga 39 (4 O)", "r²SCAN": 0.24, "LAK": 0.23, "HSE06": 0.24}], "agreement": {"margin": 0.05, "all methods": {"on_each_member's_sign": {"agree": 13, "disagree": 0, "too_close_to_tell": 3}, "on_each_pair's_order": {"agree": 104, "disagree": 0, "too_close_to_tell": 16}}, "LAK against r²SCAN": {"on_each_member's_sign": {"agree": 13, "disagree": 0, "too_close_to_tell": 3}, "on_each_pair's_order": {"agree": 104, "disagree": 0, "too_close_to_tell": 16}, "mean_difference": -0.00125, "mean_absolute_difference_as_percent_of_the_mean_size": 8.1, "mean_absolute_difference_in_changes_between_members_as_percent_of_their_mean_size": 8.3}, "HSE06 against r²SCAN": {"on_each_member's_sign": {"agree": 13, "disagree": 0, "too_close_to_tell": 3}, "on_each_pair's_order": {"agree": 106, "disagree": 0, "too_close_to_tell": 14}, "mean_difference": -0.00125, "mean_absolute_difference_as_percent_of_the_mean_size": 3.8, "mean_absolute_difference_in_changes_between_members_as_percent_of_their_mean_size": 4.3}}}, {"quantity": "the In 3d shift of an atom drawn at random, with the hole, in eV", "methods_and_checks": ["Plane-wave PAW DFT in VASP 6.6.1, with the potentials In_d, Ga_d_GW, Zn, O and H, at 450 eV, in a periodic amorphous cell of about 72 metal atoms, made self-consistent at the one k-point (¼, ¼, ¼). Each run begins with a rough one in PBEsol, which in a charged cell gives a BRMIX warning, as it starts from neutral atoms. Every run is a single point at a structure that r²SCAN relaxed in our DFT code, in a cell that a learned potential had quenched. r²SCAN and LAK are meta-GGAs, and HSE06 is a screened hybrid. A shift is a core electron's binding energy, as XPS sees it, less its element's mean in the perfect cell. An initial-state shift has no hole, and is that of the depth of r²SCAN's 1s level, for the metals too. A shift with the hole comes from the cost in total energy of taking an electron from one atom's O 1s, In 3d, Ga 2p or Zn 2p shell and out of the cell, while the valence electrons relax, without spin, and the atoms and the other core electrons are held. That cost less the 1s level's depth is set against its mean over eight O, or two atoms of that metal, drawn at random from the perfect cell, and the difference is added to the initial-state shift. So a cell's drawn atoms of one element have the same mean shift in every method, and the methods' agreement on the metals is partly by construction. The crystals were relaxed in r²SCAN in VASP, and then run likewise. In, Ga and Zn count as bonded to O within 2.65, 2.35 and 2.5 Å, and to H within 2.45, 2.2 and 2.25, and H to O within 1.3. An initial-state shift can have the wrong sign beside a defect: in our first 450 or so defects, r²SCAN's hole added 0.4 to 1.0 eV at a hydroxyl, and took 0.3 to 1.0 eV from a metal with trapped electrons, 0.2 ± 0.1 from a hydride's metal and 0.1 ± 0.2 from an O beside a vacancy. Beside a charged defect that was alone, with no free carriers, the shifts would be roughly 0.2 eV higher for each positive charge and lower for each negative one, which can be 100% of them, and that isn't added. The few drawn atoms leave the zero of the shifts with a hole unsure by about 0.04 eV, or 8% of a shift of 0.5 eV. In five defects' cells, a cutoff of 600 eV or four k-points moved r²SCAN's shifts by at most 0.01 eV, or 2% of their mean size. Between gases, such shifts were within about 5% of those of PySCF with all electrons, though each metal had only two or three gases. No larger cell was tried, and no second code has repeated a film. Against hydroxyls' measured O 1s shifts in eight crystalline hydroxides and oxyhydroxides, r²SCAN's were 14% (0.16 eV) off on average, mostly too small, which passes our bar of 25%. LAK's and HSE06's were 12% off. In amorphous InGaZnO₄, ZnGa₂O₄ and ZnAl₂O₄, seven separations of O 1s from a metal's line, less the same in that metal's own oxide, were 92% (0.23 eV) off in r²SCAN, which misses that bar, though the sources themselves scatter by 0.1 to 0.3 eV. The shifts of metal–metal bonds in GaSe and InSe had the right sign and were 33% too small, but are too few for a test. No shift at a vacancy or a hydride was checked."], "members": [{"member": "cell 1, In 20 (5 O)", "r²SCAN": 0.17, "LAK": 0.15, "HSE06": 0.19}, {"member": "cell 1, In 6 (6 O)", "r²SCAN": -0.13, "LAK": -0.11, "HSE06": -0.15}, {"member": "cell 2, In 19 (6 O)", "r²SCAN": 0.18, "LAK": 0.17, "HSE06": 0.18}, {"member": "cell 2, In 8 (6 O)", "r²SCAN": 0.18, "LAK": 0.18, "HSE06": 0.17}, {"member": "cell 3, In 15 (6 O)", "r²SCAN": 0.05, "LAK": 0.04, "HSE06": 0.03}, {"member": "cell 3, In 4 (6 O)", "r²SCAN": 0.23, "LAK": 0.23, "HSE06": 0.24}, {"member": "cell 4, In 0 (6 O)", "r²SCAN": 0.11, "LAK": 0.12, "HSE06": 0.11}, {"member": "cell 4, In 7 (5 O)", "r²SCAN": -0.06, "LAK": -0.07, "HSE06": -0.06}, {"member": "cell 5, In 3 (5 O)", "r²SCAN": -0.13, "LAK": -0.14, "HSE06": -0.11}, {"member": "cell 5, In 5 (6 O)", "r²SCAN": -0.44, "LAK": -0.42, "HSE06": -0.45}, {"member": "cell 6, In 5 (5 O)", "r²SCAN": 0.06, "LAK": 0.07, "HSE06": 0.07}, {"member": "cell 6, In 9 (6 O)", "r²SCAN": -0.03, "LAK": -0.04, "HSE06": -0.05}, {"member": "cell 7, In 1 (5 O)", "r²SCAN": 0.31, "LAK": 0.31, "HSE06": 0.33}, {"member": "cell 7, In 12 (6 O)", "r²SCAN": -0.07, "LAK": -0.08, "HSE06": -0.09}, {"member": "cell 8, In 21 (6 O)", "r²SCAN": -0.18, "LAK": -0.16, "HSE06": -0.19}, {"member": "cell 8, In 4 (5 O)", "r²SCAN": -0.02, "LAK": -0.03, "HSE06": 0.0}], "agreement": {"margin": 0.05, "all methods": {"on_each_member's_sign": {"agree": 13, "disagree": 0, "too_close_to_tell": 3}, "on_each_pair's_order": {"agree": 96, "disagree": 0, "too_close_to_tell": 24}}, "LAK against r²SCAN": {"on_each_member's_sign": {"agree": 13, "disagree": 0, "too_close_to_tell": 3}, "on_each_pair's_order": {"agree": 100, "disagree": 0, "too_close_to_tell": 20}, "mean_difference": -0.000625, "mean_absolute_difference_as_percent_of_the_mean_size": 7.2, "mean_absolute_difference_in_changes_between_members_as_percent_of_their_mean_size": 6.7}, "HSE06 against r²SCAN": {"on_each_member's_sign": {"agree": 13, "disagree": 0, "too_close_to_tell": 3}, "on_each_pair's_order": {"agree": 100, "disagree": 0, "too_close_to_tell": 20}, "mean_difference": -0.000625, "mean_absolute_difference_as_percent_of_the_mean_size": 8.9, "mean_absolute_difference_in_changes_between_members_as_percent_of_their_mean_size": 8.5}}}, {"quantity": "the O 1s shift of an atom drawn at random, with the hole, in eV", "methods_and_checks": ["Plane-wave PAW DFT in VASP 6.6.1, with the potentials In_d, Ga_d_GW, Zn, O and H, at 450 eV, in a periodic amorphous cell of about 72 metal atoms, made self-consistent at the one k-point (¼, ¼, ¼). Each run begins with a rough one in PBEsol, which in a charged cell gives a BRMIX warning, as it starts from neutral atoms. Every run is a single point at a structure that r²SCAN relaxed in our DFT code, in a cell that a learned potential had quenched. r²SCAN and LAK are meta-GGAs, and HSE06 is a screened hybrid. A shift is a core electron's binding energy, as XPS sees it, less its element's mean in the perfect cell. An initial-state shift has no hole, and is that of the depth of r²SCAN's 1s level, for the metals too. A shift with the hole comes from the cost in total energy of taking an electron from one atom's O 1s, In 3d, Ga 2p or Zn 2p shell and out of the cell, while the valence electrons relax, without spin, and the atoms and the other core electrons are held. That cost less the 1s level's depth is set against its mean over eight O, or two atoms of that metal, drawn at random from the perfect cell, and the difference is added to the initial-state shift. So a cell's drawn atoms of one element have the same mean shift in every method, and the methods' agreement on the metals is partly by construction. The crystals were relaxed in r²SCAN in VASP, and then run likewise. In, Ga and Zn count as bonded to O within 2.65, 2.35 and 2.5 Å, and to H within 2.45, 2.2 and 2.25, and H to O within 1.3. An initial-state shift can have the wrong sign beside a defect: in our first 450 or so defects, r²SCAN's hole added 0.4 to 1.0 eV at a hydroxyl, and took 0.3 to 1.0 eV from a metal with trapped electrons, 0.2 ± 0.1 from a hydride's metal and 0.1 ± 0.2 from an O beside a vacancy. Beside a charged defect that was alone, with no free carriers, the shifts would be roughly 0.2 eV higher for each positive charge and lower for each negative one, which can be 100% of them, and that isn't added. The few drawn atoms leave the zero of the shifts with a hole unsure by about 0.04 eV, or 8% of a shift of 0.5 eV. In five defects' cells, a cutoff of 600 eV or four k-points moved r²SCAN's shifts by at most 0.01 eV, or 2% of their mean size. Between gases, such shifts were within about 5% of those of PySCF with all electrons, though each metal had only two or three gases. No larger cell was tried, and no second code has repeated a film. Against hydroxyls' measured O 1s shifts in eight crystalline hydroxides and oxyhydroxides, r²SCAN's were 14% (0.16 eV) off on average, mostly too small, which passes our bar of 25%. LAK's and HSE06's were 12% off. In amorphous InGaZnO₄, ZnGa₂O₄ and ZnAl₂O₄, seven separations of O 1s from a metal's line, less the same in that metal's own oxide, were 92% (0.23 eV) off in r²SCAN, which misses that bar, though the sources themselves scatter by 0.1 to 0.3 eV. The shifts of metal–metal bonds in GaSe and InSe had the right sign and were 33% too small, but are too few for a test. No shift at a vacancy or a hydride was checked."], "members": [{"member": "cell 1, O 108 (In4)", "r²SCAN": 0.02, "LAK": 0.03, "HSE06": 0.05}, {"member": "cell 1, O 116 (In2Zn2)", "r²SCAN": 0.06, "LAK": 0.07, "HSE06": 0.04}, {"member": "cell 1, O 117 (InZn3)", "r²SCAN": 0.18, "LAK": 0.17, "HSE06": 0.16}, {"member": "cell 1, O 126 (InGaZn2)", "r²SCAN": 0.38, "LAK": 0.37, "HSE06": 0.38}, {"member": "cell 1, O 162 (In2Zn2)", "r²SCAN": -0.33, "LAK": -0.34, "HSE06": -0.35}, {"member": "cell 1, O 72 (In3Ga)", "r²SCAN": 0.39, "LAK": 0.4, "HSE06": 0.44}, {"member": "cell 1, O 90 (InGaZn)", "r²SCAN": 0.0, "LAK": 0.01, "HSE06": 0.01}, {"member": "cell 1, O 95 (In2Zn2)", "r²SCAN": -0.46, "LAK": -0.46, "HSE06": -0.47}, {"member": "cell 2, O 104 (InGaZn)", "r²SCAN": -0.57, "LAK": -0.58, "HSE06": -0.6}, {"member": "cell 2, O 114 (InGaZn)", "r²SCAN": 0.22, "LAK": 0.21, "HSE06": 0.22}, {"member": "cell 2, O 121 (InGaZn)", "r²SCAN": -0.56, "LAK": -0.57, "HSE06": -0.58}, {"member": "cell 2, O 137 (In2Ga)", "r²SCAN": -0.5, "LAK": -0.49, "HSE06": -0.49}, {"member": "cell 2, O 151 (Ga2Zn)", "r²SCAN": 0.4, "LAK": 0.41, "HSE06": 0.4}, {"member": "cell 2, O 160 (InGa2)", "r²SCAN": 0.45, "LAK": 0.47, "HSE06": 0.47}, {"member": "cell 2, O 86 (Ga2Zn2)", "r²SCAN": 0.49, "LAK": 0.49, "HSE06": 0.5}, {"member": "cell 2, O 94 (InGaZn2)", "r²SCAN": -0.09, "LAK": -0.11, "HSE06": -0.09}, {"member": "cell 3, O 102 (InGaZn2)", "r²SCAN": 0.61, "LAK": 0.6, "HSE06": 0.63}, {"member": "cell 3, O 110 (In2GaZn)", "r²SCAN": -0.22, "LAK": -0.22, "HSE06": -0.25}, {"member": "cell 3, O 124 (In2Ga)", "r²SCAN": 0.02, "LAK": 0.04, "HSE06": 0.05}, {"member": "cell 3, O 145 (InGaZn)", "r²SCAN": -0.13, "LAK": -0.14, "HSE06": -0.14}, {"member": "cell 3, O 149 (In2Ga)", "r²SCAN": 0.49, "LAK": 0.52, "HSE06": 0.52}, {"member": "cell 3, O 153 (In3)", "r²SCAN": -0.68, "LAK": -0.68, "HSE06": -0.67}, {"member": "cell 3, O 159 (InGaZn)", "r²SCAN": -0.17, "LAK": -0.18, "HSE06": -0.2}, {"member": "cell 3, O 166 (InGa2Zn)", "r²SCAN": 0.28, "LAK": 0.25, "HSE06": 0.27}, {"member": "cell 4, O 100 (In2GaZn)", "r²SCAN": 0.87, "LAK": 0.87, "HSE06": 0.9}, {"member": "cell 4, O 111 (InGa2)", "r²SCAN": 0.27, "LAK": 0.3, "HSE06": 0.27}, {"member": "cell 4, O 115 (In2Ga)", "r²SCAN": -0.36, "LAK": -0.35, "HSE06": -0.35}, {"member": "cell 4, O 121 (InGaZn)", "r²SCAN": -0.37, "LAK": -0.39, "HSE06": -0.4}, {"member": "cell 4, O 130 (In2GaZn)", "r²SCAN": -0.01, "LAK": -0.01, "HSE06": -0.03}, {"member": "cell 4, O 136 (Ga2Zn)", "r²SCAN": 0.63, "LAK": 0.65, "HSE06": 0.65}, {"member": "cell 4, O 79 (In4)", "r²SCAN": -0.32, "LAK": -0.33, "HSE06": -0.3}, {"member": "cell 4, O 89 (InGaZn)", "r²SCAN": -0.23, "LAK": -0.26, "HSE06": -0.25}, {"member": "cell 5, O 108 (InGa2)", "r²SCAN": -0.19, "LAK": -0.18, "HSE06": -0.18}, {"member": "cell 5, O 110 (InGa2Zn)", "r²SCAN": 0.09, "LAK": 0.07, "HSE06": 0.11}, {"member": "cell 5, O 123 (InGa2)", "r²SCAN": -0.14, "LAK": -0.14, "HSE06": -0.13}, {"member": "cell 5, O 127 (GaZn3)", "r²SCAN": -0.05, "LAK": -0.05, "HSE06": -0.05}, {"member": "cell 5, O 135 (GaZn2)", "r²SCAN": -0.15, "LAK": -0.16, "HSE06": -0.19}, {"member": "cell 5, O 166 (GaZn3)", "r²SCAN": 0.1, "LAK": 0.09, "HSE06": 0.11}, {"member": "cell 5, O 83 (InGa2)", "r²SCAN": 0.09, "LAK": 0.1, "HSE06": 0.1}, {"member": "cell 5, O 94 (Ga2)", "r²SCAN": -0.67, "LAK": -0.66, "HSE06": -0.69}, {"member": "cell 6, O 125 (GaZn2)", "r²SCAN": -0.38, "LAK": -0.39, "HSE06": -0.41}, {"member": "cell 6, O 129 (In2Zn)", "r²SCAN": -0.04, "LAK": -0.04, "HSE06": -0.01}, {"member": "cell 6, O 132 (GaZn3)", "r²SCAN": -0.03, "LAK": -0.06, "HSE06": -0.06}, {"member": "cell 6, O 137 (Ga2Zn)", "r²SCAN": -0.14, "LAK": -0.12, "HSE06": -0.13}, {"member": "cell 6, O 157 (Ga2Zn)", "r²SCAN": -0.26, "LAK": -0.25, "HSE06": -0.28}, {"member": "cell 6, O 162 (InGaZn2)", "r²SCAN": 0.22, "LAK": 0.22, "HSE06": 0.24}, {"member": "cell 6, O 82 (GaZn2)", "r²SCAN": -0.31, "LAK": -0.31, "HSE06": -0.33}, {"member": "cell 6, O 92 (In4)", "r²SCAN": -0.15, "LAK": -0.13, "HSE06": -0.11}, {"member": "cell 7, O 112 (In2GaZn)", "r²SCAN": 0.13, "LAK": 0.16, "HSE06": 0.13}, {"member": "cell 7, O 122 (In4)", "r²SCAN": 0.01, "LAK": 0.02, "HSE06": 0.03}, {"member": "cell 7, O 130 (In3)", "r²SCAN": -0.32, "LAK": -0.33, "HSE06": -0.3}, {"member": "cell 7, O 154 (GaZn2)", "r²SCAN": -0.26, "LAK": -0.27, "HSE06": -0.31}, {"member": "cell 7, O 163 (GaZn3)", "r²SCAN": 0.68, "LAK": 0.65, "HSE06": 0.68}, {"member": "cell 7, O 72 (In2Zn2)", "r²SCAN": 0.31, "LAK": 0.31, "HSE06": 0.32}, {"member": "cell 7, O 77 (Ga3)", "r²SCAN": 0.44, "LAK": 0.45, "HSE06": 0.43}, {"member": "cell 7, O 95 (InGaZn)", "r²SCAN": -0.02, "LAK": -0.02, "HSE06": -0.02}, {"member": "cell 8, O 108 (In3Ga)", "r²SCAN": 0.38, "LAK": 0.41, "HSE06": 0.43}, {"member": "cell 8, O 110 (Ga2Zn)", "r²SCAN": 0.2, "LAK": 0.22, "HSE06": 0.2}, {"member": "cell 8, O 116 (InGaZn)", "r²SCAN": 0.49, "LAK": 0.52, "HSE06": 0.51}, {"member": "cell 8, O 117 (InZn3)", "r²SCAN": -0.02, "LAK": -0.06, "HSE06": -0.02}, {"member": "cell 8, O 154 (GaZn2)", "r²SCAN": 0.04, "LAK": 0.05, "HSE06": 0.0}, {"member": "cell 8, O 161 (In2GaZn)", "r²SCAN": 0.09, "LAK": 0.09, "HSE06": 0.11}, {"member": "cell 8, O 167 (In2Zn2)", "r²SCAN": -0.79, "LAK": -0.83, "HSE06": -0.85}, {"member": "cell 8, O 88 (InGa2)", "r²SCAN": 0.32, "LAK": 0.31, "HSE06": 0.35}], "agreement": {"margin": 0.05, "all methods": {"on_each_member's_sign": {"agree": 52, "disagree": 0, "too_close_to_tell": 12}, "on_each_pair's_order": {"agree": 1812, "disagree": 0, "too_close_to_tell": 204}}, "LAK against r²SCAN": {"on_each_member's_sign": {"agree": 53, "disagree": 0, "too_close_to_tell": 11}, "on_each_pair's_order": {"agree": 1840, "disagree": 0, "too_close_to_tell": 176}, "mean_difference": -0.000156, "mean_absolute_difference_as_percent_of_the_mean_size": 4.5, "mean_absolute_difference_in_changes_between_members_as_percent_of_their_mean_size": 4.6}, "HSE06 against r²SCAN": {"on_each_member's_sign": {"agree": 52, "disagree": 0, "too_close_to_tell": 12}, "on_each_pair's_order": {"agree": 1823, "disagree": 0, "too_close_to_tell": 193}, "mean_difference": 0.000625, "mean_absolute_difference_as_percent_of_the_mean_size": 6.7, "mean_absolute_difference_in_changes_between_members_as_percent_of_their_mean_size": 6.6}}}, {"quantity": "the Zn 2p shift of an atom drawn at random, with the hole, in eV", "methods_and_checks": ["Plane-wave PAW DFT in VASP 6.6.1, with the potentials In_d, Ga_d_GW, Zn, O and H, at 450 eV, in a periodic amorphous cell of about 72 metal atoms, made self-consistent at the one k-point (¼, ¼, ¼). Each run begins with a rough one in PBEsol, which in a charged cell gives a BRMIX warning, as it starts from neutral atoms. Every run is a single point at a structure that r²SCAN relaxed in our DFT code, in a cell that a learned potential had quenched. r²SCAN and LAK are meta-GGAs, and HSE06 is a screened hybrid. A shift is a core electron's binding energy, as XPS sees it, less its element's mean in the perfect cell. An initial-state shift has no hole, and is that of the depth of r²SCAN's 1s level, for the metals too. A shift with the hole comes from the cost in total energy of taking an electron from one atom's O 1s, In 3d, Ga 2p or Zn 2p shell and out of the cell, while the valence electrons relax, without spin, and the atoms and the other core electrons are held. That cost less the 1s level's depth is set against its mean over eight O, or two atoms of that metal, drawn at random from the perfect cell, and the difference is added to the initial-state shift. So a cell's drawn atoms of one element have the same mean shift in every method, and the methods' agreement on the metals is partly by construction. The crystals were relaxed in r²SCAN in VASP, and then run likewise. In, Ga and Zn count as bonded to O within 2.65, 2.35 and 2.5 Å, and to H within 2.45, 2.2 and 2.25, and H to O within 1.3. An initial-state shift can have the wrong sign beside a defect: in our first 450 or so defects, r²SCAN's hole added 0.4 to 1.0 eV at a hydroxyl, and took 0.3 to 1.0 eV from a metal with trapped electrons, 0.2 ± 0.1 from a hydride's metal and 0.1 ± 0.2 from an O beside a vacancy. Beside a charged defect that was alone, with no free carriers, the shifts would be roughly 0.2 eV higher for each positive charge and lower for each negative one, which can be 100% of them, and that isn't added. The few drawn atoms leave the zero of the shifts with a hole unsure by about 0.04 eV, or 8% of a shift of 0.5 eV. In five defects' cells, a cutoff of 600 eV or four k-points moved r²SCAN's shifts by at most 0.01 eV, or 2% of their mean size. Between gases, such shifts were within about 5% of those of PySCF with all electrons, though each metal had only two or three gases. No larger cell was tried, and no second code has repeated a film. Against hydroxyls' measured O 1s shifts in eight crystalline hydroxides and oxyhydroxides, r²SCAN's were 14% (0.16 eV) off on average, mostly too small, which passes our bar of 25%. LAK's and HSE06's were 12% off. In amorphous InGaZnO₄, ZnGa₂O₄ and ZnAl₂O₄, seven separations of O 1s from a metal's line, less the same in that metal's own oxide, were 92% (0.23 eV) off in r²SCAN, which misses that bar, though the sources themselves scatter by 0.1 to 0.3 eV. The shifts of metal–metal bonds in GaSe and InSe had the right sign and were 33% too small, but are too few for a test. No shift at a vacancy or a hydride was checked."], "members": [{"member": "cell 1, Zn 53 (4 O)", "r²SCAN": -0.28, "LAK": -0.32, "HSE06": -0.28}, {"member": "cell 1, Zn 71 (5 O)", "r²SCAN": 0.18, "LAK": 0.22, "HSE06": 0.18}, {"member": "cell 2, Zn 59 (4 O)", "r²SCAN": -0.01, "LAK": -0.02, "HSE06": -0.01}, {"member": "cell 2, Zn 65 (4 O)", "r²SCAN": 0.0, "LAK": 0.01, "HSE06": 0.0}, {"member": "cell 3, Zn 67 (4 O)", "r²SCAN": 0.17, "LAK": 0.15, "HSE06": 0.18}, {"member": "cell 3, Zn 69 (4 O)", "r²SCAN": 0.04, "LAK": 0.07, "HSE06": 0.04}, {"member": "cell 4, Zn 49 (4 O)", "r²SCAN": -0.01, "LAK": 0.0, "HSE06": -0.02}, {"member": "cell 4, Zn 70 (4 O)", "r²SCAN": 0.05, "LAK": 0.04, "HSE06": 0.06}, {"member": "cell 5, Zn 64 (4 O)", "r²SCAN": -0.25, "LAK": -0.26, "HSE06": -0.25}, {"member": "cell 5, Zn 68 (5 O)", "r²SCAN": 0.09, "LAK": 0.11, "HSE06": 0.1}, {"member": "cell 6, Zn 57 (4 O)", "r²SCAN": 0.28, "LAK": 0.29, "HSE06": 0.29}, {"member": "cell 6, Zn 66 (4 O)", "r²SCAN": 0.35, "LAK": 0.35, "HSE06": 0.35}, {"member": "cell 7, Zn 62 (4 O)", "r²SCAN": 0.07, "LAK": 0.09, "HSE06": 0.07}, {"member": "cell 7, Zn 70 (4 O)", "r²SCAN": 0.04, "LAK": 0.02, "HSE06": 0.04}, {"member": "cell 8, Zn 49 (5 O)", "r²SCAN": -0.33, "LAK": -0.32, "HSE06": -0.32}, {"member": "cell 8, Zn 61 (4 O)", "r²SCAN": -0.38, "LAK": -0.39, "HSE06": -0.39}], "agreement": {"margin": 0.05, "all methods": {"on_each_member's_sign": {"agree": 10, "disagree": 0, "too_close_to_tell": 6}, "on_each_pair's_order": {"agree": 94, "disagree": 0, "too_close_to_tell": 26}}, "LAK against r²SCAN": {"on_each_member's_sign": {"agree": 10, "disagree": 0, "too_close_to_tell": 6}, "on_each_pair's_order": {"agree": 94, "disagree": 0, "too_close_to_tell": 26}, "mean_difference": 0.00187, "mean_absolute_difference_as_percent_of_the_mean_size": 10.7, "mean_absolute_difference_in_changes_between_members_as_percent_of_their_mean_size": 9.9}, "HSE06 against r²SCAN": {"on_each_member's_sign": {"agree": 10, "disagree": 0, "too_close_to_tell": 6}, "on_each_pair's_order": {"agree": 96, "disagree": 0, "too_close_to_tell": 24}, "mean_difference": 0.00187, "mean_absolute_difference_as_percent_of_the_mean_size": 2.8, "mean_absolute_difference_in_changes_between_members_as_percent_of_their_mean_size": 2.9}}}]}